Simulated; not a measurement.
{"formula": "SrFeNiP2", "space_group": "I-4m2", "property": "relaxed structure and formation energy", "method": {"name": "r²SCAN", "program": "dft", "known_error": "On magnetic metals in our tests, it missed measured formation enthalpies by 0.08 eV per atom and volumes by 2% on average. Its competing phases and elements may have used any of our builds. Put on one zero, their energies agreed within 0.13 meV per atom in nine of ten, but about one magnetic run in fifty ended in another state."}, "notes": ["A learned potential took the relaxation's first steps, and DFT finished it. No distortion of lower symmetry was looked for, except any that an order of spins or orbitals brings, so the crystal may be unstable against one.", "The hull is built from a list of measured and predicted phases of these elements, in the same method. Most of those were relaxed by a learned potential and then loosely by DFT, which in a few left the potential's cell as it was.", "In our tests the cohesive energies of 22 transition metals missed by 0.4 eV per atom on average, and a compound carries its elements' errors in proportion.", "The states at the Fermi level are averaged over about 0.1 eV.", "Our list of phases has no other structure of this formula, so none was compared.", "r²SCAN puts the magnetic metals Cr, Fe and Co too low in energy beside many of their compounds, so one that has been made can seem unstable, most of all where that element is among its competing phases. In our tests, the formation energies of CoSb, Co₂P, Zr₂Co, HfCo₂, FeGe, FeSi and Cr₃Si lay about 0.1 to 0.2 eV per atom above measured ones, but those of Pt's alloys with Cr or Fe (CrPt₃, FePt, FePt₃ and Fe₃Pt) lay about as far below.", "r²SCAN can give a metal moments that are too large, or that the real one lacks, and can choose the wrong order."], "structure": {"cell": {"a": 3.858, "c": 11.53}, "sites": [["Sr", "2a", 0, 0, 0], ["Fe", "2c", 0, 0.5, 0.25], ["Ni", "2d", 0, 0.5, 0.75], ["P", "4e", 0, 0, 0.3496]], "relaxed_in": "r²SCAN", "before_relaxation": {"source": "a calculated one from the Alexandria database", "space_group": "I-4m2", "cell": {"a": 3.813, "c": 11.622}, "sites": [["Sr", "2a", 0, 0, 0], ["Fe", "2c", 0, 0.5, 0.25], ["Ni", "2d", 0, 0.5, 0.75], ["P", "4e", 0, 0, 0.3505]]}}, "values": {"formation_energy_eV_per_atom": -0.856, "energy_above_hull_meV_per_atom": 0, "cohesive_energy_eV_per_atom": 4.43, "band_gap_eV": 0.0, "states_at_fermi_level_per_eV_per_atom": 0.39, "unenhanced_sommerfeld_coefficient_mJ_per_K2_per_mol_of_atoms": 0.91, "density_g_per_cm3": 5.11, "volume_Å3_per_atom": 17.16, "magnetic_order": "antiferromagnetic", "kind_of_order_is_decided_in_this_method": true, "net_moment_μB_per_formula_unit": 0.0, "dimensions_of_bonding": 3, "is_polar": false, "nearest_neighbours_Å": {"Fe–P": 2.24, "Ni–P": 2.24, "Sr–P": 3.23}, "neighbours": {"Sr": "8 P at 3.23 Å [SrP₈ cube]", "Fe": "4 P at 2.24 Å and 4 Ni at 2.73 Å [FeP₄ tetrahedron, angles 105 to 118°]", "Ni": "4 P at 2.24 Å and 4 Fe at 2.73 Å [NiP₄ tetrahedron, angles 105 to 118°]", "P": "2 Fe at 2.24 Å, 2 Ni at 2.24 Å and 4 Sr at 3.23 Å"}, "shortest_distances_of_other_pairs_Å": {"Sr–Fe": 3.47, "Sr–Ni": 3.47, "Sr–Sr": 3.86, "Fe–Fe": 3.86, "Ni–Ni": 3.86}, "lowest_mixture_of_other_formulas": [{"formula": "SrFe2P2", "space_group": "I4/mmm", "share_of_atoms": 0.5, "formation_energy_eV_per_atom": -0.789, "structure_is_from": "the Materials Project"}, {"formula": "SrNi5P3", "space_group": "Cmcm", "share_of_atoms": 0.36, "formation_energy_eV_per_atom": -0.764, "structure_is_from": "the Materials Project"}, {"formula": "Sr3P4", "space_group": "Fdd2", "share_of_atoms": 0.14, "formation_energy_eV_per_atom": -1.147, "structure_is_from": "the Materials Project"}], "energy_above_that_mixture_meV_per_atom": -26}, "notes_on_the_results": {"notes": ["Through its 8 P, Sr shares faces with 4 Sr, edges with 4 Sr, 4 Fe and 4 Ni, and corners with 8 Fe and 8 Ni. Through its 4 P, Fe shares edges with 4 Sr and 4 Ni, and corners with 8 Sr and 4 Fe (Fe–P–Fe 118°). Through its 4 P, Ni shares edges with 4 Sr and 4 Fe, and corners with 8 Sr and 4 Ni (Ni–P–Ni 118°).", "The formation energy is relative to fcc Sr (ferromagnetic in r²SCAN, unlike the real metal; the moments lower that metal by about 8 meV per Sr atom), ferromagnetic bcc Fe, ferromagnetic fcc Ni and black P (measured enthalpies usually start from red P or else from white P, which lies higher)."]}, "run_times": {"relaxation_and_ground_state": ["The learned potential PET-OMat, first guess at the structure, which DFT may not use (5 atoms): 9 s on 4 vCPUs (AMD EPYC).", "r²SCAN single point, 14 runs: from 5 s (5 atoms, 512 k-points, light settings) to 35 s (10 atoms, 256 k-points, spin-polarised, light settings) on 4 vCPUs (AMD EPYC), summing to 4.1 min.", "r²SCAN single point, 3 runs (10 atoms, spin-polarised): from 14 s (288 k-points, light settings) to 17 s (640 k-points) on 16 vCPUs (AMD EPYC), summing to 48 s.", "r²SCAN relaxation, 3 runs (5 atoms, spin-polarised): from 24 s (512 k-points, 6 steps) to 30 s (400 k-points, 8 steps) on 4 vCPUs (AMD EPYC), summing to 84 s.", "r²SCAN relaxation, 2 runs (10 atoms, spin-polarised): 22 s (256 k-points, 6 steps) and 28 s (640 k-points, 4 steps) on 16 vCPUs (AMD EPYC).", "r²SCAN single point with band energies (10 atoms, 640 k-points, bands at 207 k-points, spin-polarised): 37 s on 16 vCPUs (AMD EPYC).", "Together these used 59 vCPU-minutes."]}}